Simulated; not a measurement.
{"formula": "Y2Pt3CuSn4", "space_group": "P-4m2", "property": "relaxed structure and formation energy", "method": {"name": "r²SCAN", "program": "our DFT code", "known_error": "On alloys and other crystals with few anions or none in our tests, it missed measured formation enthalpies by 0.05 eV per atom and volumes by 1.5% on average. Its competing phases and elements may have used any of our builds. Put on one zero, their energies agreed within 0.13 meV per atom in nine of ten, but about one magnetic run in fifty ended in another state."}, "notes": ["The values with spin–orbit coupling rest on a further run, with no atom moved. All the others leave it out. In our tests on six compounds, our DFT code and VASP differed by 0.01 eV per atom on average in the coupling's effect on the formation energy.", "The hull is built from a list of measured and predicted phases of these elements, in the same method. Most of those were relaxed by a learned potential and then loosely by DFT, which in a few left the potential's cell as it was.", "In our tests the cohesive energies of 22 transition metals missed by 0.4 eV per atom on average, and a compound carries its elements' errors in proportion.", "The states at the Fermi level are averaged over about 0.1 eV.", "A label such as Pt1 counts that element's sites, in the structure's order.", "The formation energy is relative to hcp Y (ferromagnetic in r²SCAN, unlike the real metal; the moments lower that metal by about 40 meV per Y atom), fcc Pt, fcc Cu and grey Sn.", "Our list of phases has no other structure of this formula, so none was compared.", "r²SCAN puts grey tin, the reference for Sn, about 0.1 eV per atom too far below white tin, the metal (against the real difference in Mehl et al., arXiv:2010.07168). So a metal's formation energy can be about 0.1 eV too high for each Sn atom, as our fit to measured intermetallics also finds, with a wide scatter. That changes its energy above the hull only where elemental Sn is a competing phase."], "structure": {"cell": {"a": 4.402, "c": 11.043}, "sites": [["Y", "2g", 0, 0.5, 0.2332], ["Pt", "1a", 0, 0, 0], ["Pt", "2g", 0, 0.5, 0.637], ["Cu", "1b", 0.5, 0.5, 0], ["Sn", "1c", 0.5, 0.5, 0.5], ["Sn", "1d", 0, 0, 0.5], ["Sn", "2g", 0, 0.5, 0.8704]], "relaxed_in": "r²SCAN", "before_relaxation": {"source": "a guess, made by putting other elements into a known structure and scaling its cell", "space_group": "P-4m2", "cell": {"a": 4.526, "c": 10.467}, "sites": [["Y", "2g", 0, 0.5, 0.2501], ["Pt", "1a", 0, 0, 0], ["Pt", "2g", 0, 0.5, 0.62], ["Cu", "1b", 0.5, 0.5, 0], ["Sn", "1c", 0.5, 0.5, 0.5], ["Sn", "1d", 0, 0, 0.5], ["Sn", "2g", 0, 0.5, 0.8702]]}}, "values": {"formation_energy_eV_per_atom": -0.743, "energy_above_hull_meV_per_atom": 98, "cohesive_energy_eV_per_atom": 4.97, "band_gap_eV": 0.0, "states_at_fermi_level_per_eV_per_atom": 0.38, "unenhanced_sommerfeld_coefficient_mJ_per_K2_per_mol_of_atoms": 0.9, "density_g_per_cm3": 10.1, "volume_Å3_per_atom": 21.4, "magnetic_order": "none", "formation_energy_with_spin_orbit_eV_per_atom": -0.726, "band_gap_with_spin_orbit_eV": 0.0, "states_at_fermi_level_with_spin_orbit_per_eV_per_atom": 0.38, "dimensions_of_bonding": 3, "is_polar": false, "nearest_neighbours_Å": {"Pt–Sn": 2.58, "Cu–Sn": 2.63, "Y–Sn": 3.32}, "neighbours": {"Y": "8 Sn (4 at 3.32 and 4 at 3.68 Å), 6 Pt (2 at 3.39 and 4 at 3.43 Å) and 2 Cu at 3.39 Å [1 more Sn at 4.01 Å]", "Pt1": "4 Sn at 2.63 Å, 4 Cu at 3.11 Å and 4 Y at 3.39 Å", "Pt2": "5 Sn (1 at 2.58 and 4 at 2.67 Å) and 4 Y at 3.43 Å", "Cu": "4 Sn at 2.63 Å, 4 Pt at 3.11 Å and 4 Y at 3.39 Å", "Sn1 and Sn2": "4 Pt at 2.67 Å, 4 Sn at 3.11 Å and 4 Y at 3.68 Å [distorted cuboctahedron]", "Sn3": "3 Pt (1 at 2.58 and 2 at 2.63 Å), 2 Cu at 2.63 Å and 4 Y at 3.32 Å"}, "lowest_mixture_of_other_formulas": [{"formula": "YPtSn", "space_group": "P-62m", "share_of_atoms": 0.6, "formation_energy_eV_per_atom": -1.183, "structure_is_by_analogy": true}, {"formula": "PtSn2", "space_group": "Fm-3m", "share_of_atoms": 0.3, "formation_energy_eV_per_atom": -0.438, "structure_is_from": "the Materials Project"}, {"formula": "Cu", "share_of_atoms": 0.1}], "energy_above_that_mixture_meV_per_atom": 98}, "notes_on_the_results": {"notes": ["DFT reaches this structure both by itself and after a learned potential has taken the relaxation's first steps. No distortion of lower symmetry was looked for, except any that an order of spins or orbitals brings, so the crystal may be unstable against one.", "No lower state came from starting with parallel or opposed spins."]}, "run_times": {"relaxation_and_ground_state": ["The learned potential PET-MAD, first guess at the structure, which DFT may not use (10 atoms): 13 s on 4 vCPUs (Intel Xeon).", "Our DFT code, r²SCAN single point, 10 runs: from 11 s (10 atoms, 144 k-points, light settings) to 48 s (20 atoms, 72 k-points, spin-polarised, light settings) on 4 vCPUs (Intel Xeon), summing to 4.2 min.", "Our DFT code, r²SCAN single point, 2 runs (20 atoms, 72 k-points, spin-polarised, light settings): 21 to 49 s each on 16 vCPUs.", "Our DFT code, r²SCAN relaxation, 2 runs (10 atoms): 20 s (196 k-points, 7 steps) and 29 s (384 k-points, 5 steps) on 16 vCPUs (Intel Xeon).", "Our DFT code, r²SCAN relaxation (10 atoms, 72 k-points, 5 steps): 17 s on 4 vCPUs (Intel Xeon).", "Our DFT code, r²SCAN single point with band energies (10 atoms, 200 k-points, bands at 121 k-points): 15 s on 16 vCPUs (Intel Xeon).", "Our DFT code, r²SCAN single point with density of states (10 atoms, 147 k-points, 1,176-point k-mesh for the density of states): 19 s on 16 vCPUs (Intel Xeon).", "Our DFT code, r²SCAN+SOC single point with density of states (10 atoms, 147 k-points, 1,176-point k-mesh for the density of states): 50 s on 16 vCPUs (Intel Xeon).", "Together these used 73 vCPU-minutes."]}}